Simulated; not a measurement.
{"formula": "Ba(IO3)2", "space_group": "C2/c", "property": "electronic permittivity and Born charges", "method": {"name": "HSE06 perturbation theory, with the ions held, on the structure from r²SCAN", "program": "dft", "known_error": "In our tests of HSE06 on 19 crystals without moments, the electronic permittivity was typically 2% from the measured one, and at worst 35% too low."}, "notes": ["The indices and the reflectance, at normal incidence, hold well below the gap and above the vibrations, and the polarisability is by Clausius and Mossotti's relation. A single permittivity is a mean over directions, and the single index and the reflectance follow from the mean electronic permittivity. The principal indices are listed lowest first, and the birefringence is their spread.", "Tensors have x along a and y in the plane of a and b, and a Born tensor is that of the atom at its site's listed position, with a row for each direction of the field. An element's sites are numbered in the structure's order.", "The structure's stability wasn't tested in HSE06.", "The values leave out spin–orbit coupling.", "The remaining notes are on the crystal's structure and ground state.", "The gap in r²SCAN is typically 20 to 30% too narrow, by our tests."], "values": {"electronic_permittivity": 3.12, "refractive_index": 1.77, "principal_refractive_indices": [1.678, 1.783, 1.831], "birefringence": 0.153, "reflectance_below_the_gap": 0.077, "electronic_polarisability_Å3_per_formula_unit": 16.6, "electronic_permittivity_tensor": [[3.2, 0, 0.06], [0, 2.82, 0], [0.06, 0, 3.33]], "born_charges_e": [{"site": "Ba", "mean": 2.87, "tensor": [[2.95, 0, 0.15], [0, 2.66, 0], [0.2, 0, 3.0]]}, {"site": "I", "mean": 3.32, "tensor": [[3.54, -0.93, 0.14], [-0.57, 2.6, 0.49], [0.15, 0.86, 3.82]]}, {"site": "O1", "mean": -1.52, "tensor": [[-1.59, -0.78, -0.63], [-0.19, -1.62, -0.02], [-0.32, 0.05, -1.33]]}, {"site": "O2", "mean": -1.54, "tensor": [[-1.66, 0.13, -0.34], [0.01, -1.18, 0.32], [-0.78, 0.63, -1.79]]}, {"site": "O3", "mean": -1.7, "tensor": [[-1.77, 0.01, 0.76], [0.39, -1.13, -0.52], [0.85, -0.15, -2.21]]}]}, "structure": {"cell": {"a": 12.508, "b": 8.077, "c": 8.496, "beta": 128.44}, "sites": [["Ba", "4e", 0, 0.1386, 0.25], ["I", "8f", 0.1822, 0.4703, 0.6934], ["O", "8f", 0.0834, 0.3416, 0.0783], ["O", "8f", 0.1465, 0.055, 0.6506], ["O", "8f", 0.1842, 0.3991, 0.4926]], "relaxed_in": "r²SCAN", "starting_structure": "a calculated one from the Materials Project"}, "ground_state": {"method": "r²SCAN", "program": "dft", "energy_above_hull_meV_per_atom": 0, "magnetic_order": "none"}, "run_times": {"this_property": ["HSE06 single point (18 atoms, 2×2×2 k-mesh): 10 s on 16 vCPUs (AMD EPYC).", "HSE06 DFPT permittivity and Born charges with their ground state (18 atoms, 2×2×2 k-mesh, further k-points of its own for the field's response): 63 s on 16 vCPUs (AMD EPYC).", "Together these used 19 vCPU-minutes."]}}